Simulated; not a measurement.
{"formula": "FeTiIrO6", "space_group": "P-31c", "property": "magnetic moments under pressure", "method": {"name": "r²SCAN+U (U = 2.5 eV on Fe and 1.4 eV on Ti), from cells of slightly less and more volume with the shape and atoms relaxed, at 0 K", "program": "dft", "known_error": "In our tests of r²SCAN on three strongly magnetic metals, the net moment's fall with pressure was within 12% of the measured one in two of them, but three times too small in YFe₂, and in 29 crystals whose d ln m/d ln V was 1 or more, another meta-GGA found no magnetic order in half, and typically differed by a factor of two in the rest."}, "notes": ["The values leave out spin–orbit coupling.", "The remaining notes are on the crystal's structure and ground state.", "The magnetic orders were compared without spin–orbit coupling, which is strong on Ir, and can change which is lowest.", "r²SCAN+U can choose the wrong magnetic order, or give one to a crystal that really has none."], "caution": "Some of these results are doubtful; see the notes after them.", "structure": {"cell": {"a": 4.965, "c": 8.809}, "sites": [["Fe", "2b", 0, 0, 0], ["Ti", "2c", "1/3", "2/3", 0.25], ["Ir", "2d", "2/3", "1/3", 0.25], ["O", "12i", 0.001, 0.3392, 0.1286]], "relaxed_in": "r²SCAN+U (U = 2.5 eV on Fe and 1.4 eV on Ti)", "starting_structure": "a calculated one from the Alexandria database"}, "values": {"log_moment_slope_with_log_volume": 0.35, "hydrostatic_bulk_modulus_GPa": 190}, "ground_state": {"method": "r²SCAN+U", "program": "dft", "energy_above_hull_meV_per_atom": 97, "magnetic_order": "ferrimagnetic"}, "notes_on_the_results": {"notes": ["With 2% less and more volume (steps of 0.02 in ln V), and the shape and atoms relaxed, in the same magnetic order, the pressure changes by +3.98 and −3.63 GPa, which is a bulk modulus of 190 GPa. Each 1% of volume changes a by 0.25% and c by 0.50%.", "The integral of the spin density's size, which is 0.65 μB per atom, changes by −0.74% when squeezed and by +0.65% when stretched, so d ln m/d ln V is 0.35. The net moment doesn't change.", "Its elastic constants didn't settle whether the structure is mechanically stable, and these results are for it with its symmetry kept.", "The remaining notes are on the crystal's structure and ground state.", "The Ir ions lie on a symmetry axis and, by a rough count from the net moment, may have their d level partly filled, and no run started from a Jahn–Teller distortion that alternates from ion to ion. So r²SCAN+U could have missed a gap that needs such a distortion, or an order of the orbitals or charges.", "The crystal comes out as a metal with its U, which suits insulators: a U favours moments, and an order of charges or orbitals that would open a gap can be missed.", "Spin–orbit coupling takes the ground state's density of states at the Fermi level from 0.31 to 0.19 per eV per atom."]}, "run_times": {"this_property": ["r²SCAN+U relaxation in a fixed cell, 5 runs (18 atoms, 600 k-points, spin-polarised): from 27 s (1 step) to 63 s (4 steps) on 16 vCPUs (Intel Xeon), summing to 3.8 min."]}}